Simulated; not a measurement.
{"formula": "Au4Al", "space_group": "P2_13", "property": "relaxed structure and formation energy", "method": {"name": "r²SCAN", "program": "dft", "known_error": "On alloys and other crystals with few anions or none in our tests, it missed measured formation enthalpies by 0.05 eV per atom and volumes by 1.5% on average."}, "notes": ["A learned potential took the relaxation's first steps, and DFT finished it. No distortion of lower symmetry was looked for, except any that an order of spins or orbitals brings, so the crystal may be unstable against one.", "The values with spin–orbit coupling rest on a further run, with no atom moved. All the others leave it out.", "The hull is built from a list of measured and predicted phases of these elements, in the same method. Most of those were relaxed by a learned potential and then loosely by DFT, which in a few left the potential's cell as it was.", "In our tests the cohesive energies of 22 transition metals missed by 0.4 eV per atom on average, and a compound carries its elements' errors in proportion.", "The states at the Fermi level are averaged over about 0.1 eV.", "A label such as Au1 counts that element's sites, in the structure's order.", "The measured crystal that matches it was made under high pressure, and may be only metastable at normal pressure.", "The formation energy is relative to fcc Au and fcc Al."], "values": {"formation_energy_eV_per_atom": -0.213, "energy_above_hull_meV_per_atom": 0, "cohesive_energy_eV_per_atom": 3.67, "band_gap_eV": 0.0, "states_at_fermi_level_per_eV_per_atom": 0.28, "unenhanced_sommerfeld_coefficient_mJ_per_K2_per_mol_of_atoms": 0.66, "density_g_per_cm3": 15.93, "volume_Å3_per_atom": 16.98, "magnetic_order": "none", "formation_energy_with_spin_orbit_eV_per_atom": -0.222, "band_gap_with_spin_orbit_eV": 0.0, "states_at_fermi_level_with_spin_orbit_per_eV_per_atom": 0.28, "dimensions_of_bonding": 3, "is_polar": false, "nearest_neighbours_Å": {"Au–Al": 2.6}, "neighbours": {"Au1": "3 Al at 2.60 Å and 9 Au (3 at 2.86, 3 at 2.94 and 3 at 2.97 Å) [distorted icosahedron]", "Au2": "3 Al (1 at 2.73, 1 at 2.90 and 1 at 3.09 Å) and 9 Au at 2.86 to 2.98 Å", "Al": "12 Au at 2.60 to 3.09 Å [distorted icosahedron]"}, "lowest_mixture_of_other_formulas": [{"formula": "Au8Al3", "space_group": "R-3c", "share_of_atoms": 0.733, "formation_energy_eV_per_atom": -0.274, "structure_is_from": "the Materials Project"}, {"formula": "Au", "share_of_atoms": 0.267}], "energy_above_that_mixture_meV_per_atom": -12}, "measured": ["Measured at an unlisted temperature: a = 6.923 Å (Büchler and Range, Journal of the Less-Common Metals 161, 347, 1990; COD 1523317). That crystal was made under high pressure. The relaxed volume is 2.4% larger. In the measured cell, the relaxed fractional coordinates put every atom within 0.05 Å of its measured place.", "Measured: band gap 0 eV (a metal, no gap).", "Measured on Au4Al (cubic): density 16.38 g/cm³ (X-ray density from lattice constant).", "Measured on Au4Al (cubic, P4132): density 16.2 g/cm³.", "Measured: volume 16.59 Å³/atom (diffraction)."], "structure": {"cell": {"a": 6.977}, "sites": [["Au", "4a", 0.0666, 0.0666, 0.0666], ["Au", "12b", 0.0346, 0.8628, 0.6984], ["Al", "4a", 0.6862, 0.6862, 0.6862]], "relaxed_in": "r²SCAN", "before_relaxation": {"source": "a measured one from the Crystallography Open Database", "space_group": "P2_13", "cell": {"a": 6.923}, "sites": [["Au", "4a", 0.0673, 0.0673, 0.0673], ["Au", "12b", 0.0375, 0.8672, 0.7007], ["Al", "4a", 0.6903, 0.6903, 0.6903]]}}, "notes_on_the_results": {"notes": ["Learned potentials relaxed some other structures of this formula and put them higher, and DFT didn't calculate them. The nearest is in space group C2/m, and is estimated to lie about 70 meV per atom higher.", "The relaxed crystal is itself among the listed phases, one from the Materials Project, and the Materials Project or the COD lists a sample in its space group.", "No lower state came from starting with parallel spins.", "Its electrons could fill whole bands, but these overlap the next by at least 1.03 eV."]}, "run_times": {"relaxation_and_ground_state": ["r²SCAN single point, 5 runs (20 atoms): from 13 s (5×5×5 k-mesh, light settings) to 90 s (5×5×5 k-mesh, spin-polarised, light settings) on 4 vCPUs, summing to 3.4 min.", "r²SCAN relaxation (20 atoms, 108 k-points, 6 steps): 53 s on 16 vCPUs (AMD EPYC).", "r²SCAN single point with band energies (20 atoms, 128 k-points, bands at 58 k-points): 36 s on 16 vCPUs (AMD EPYC).", "r²SCAN single point with density of states (20 atoms, 54 k-points, 432-point k-mesh for the density of states): 23 s on 16 vCPUs (Intel Xeon).", "r²SCAN+SOC single point with density of states (20 atoms, 54 k-points, 432-point k-mesh for the density of states): 3.5 min on 16 vCPUs (AMD EPYC).", "Together these used 99 vCPU-minutes."]}}